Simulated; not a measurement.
{"material": "amorphous Ge₂₆Te₆₆S₈", "family": "selector and phase-change alloys", "design": {"base": "Te", "second": "Ge", "second_percent": 26, "third": "S", "third_percent": 8, "fourth": null, "fourth_percent": 0}, "nominal_atomic_percent": {"Ge": 26.0, "S": 8.0, "Te": 66.0}, "method": "One cell of this glass, which learned potentials quenched from the melt and DFT then relaxed. One cell's values scatter about the glass's. The melts were cooled under a load, which was chosen to bring six trial glasses near their measured densities. So fast a quench leaves more disorder than a real glass has, and the composition may really crystallise or unmix. The cells were relaxed in r²SCAN+rVV10 at one k-point, without spin, first by VASP and then more tightly by our DFT code, which moved this cell's atoms by up to 0.05 Å. The density, the neighbours, the spectrum and HSE06's levels are our DFT code's, of the cells as it left them. The moduli, the formation energy and any dielectric constant are VASP's, of the cells as VASP had left them. A cell counts as relaxed if no force is over 0.15 eV/Å. A learned potential proposes how the ions follow a strain or a field, and directions in which it slides are pinned. That can leave one cell's modulus a fifth too high. The moduli are Voigt's averages, an upper bound. Neighbours are counted within 0.4 Å of the sum of their covalent radii but not across four-membered rings, and their means are over the atoms. The mean bond length averages each kind of bond's median. The formation energy is from the elements' crystals and molecules, whose runs had their own cutoff and k-meshes, with no correction. The electrons' responses are plain r²SCAN's. The spectrum is our DFT code's, of independent electrons on a 2×2×2 mesh, with the empty bands raised by HSE06's shift. Tauc's line is fitted where α is 100,000 to 400,000 per cm. The index is at 1550 nm, from that spectrum alone. The index leaves out the defects' absorption, below the Tauc gap or under 0.25 eV in r²SCAN. From that cut up to the foot of the range of Tauc's fit, or to 0.2 eV above the cut if that is higher, ε₂ is capped by a curve of Tauc's form, (1 − cut/E)², which is scaled to meet the spectrum there, so that ε₂ falls to zero with no step. That shape is a choice. The cut, and the share of ε₂ that the cap keeps, are the whole glass's. A nearly gapless cell's index can be a fifth from the others'. In plain r²SCAN this cell's gap is 0.35 eV at Γ, but 0.19 eV on the spectrum's mesh, so a gap at Γ overstates its band gap.", "check_against_measurements": {"summary": "Against measurements on chalcogenide films and glasses, this method's mean error, and its root-mean-square error in a change, were: density 3% low and 4% (32 cases, and 1 with no value); Young's modulus 14% low and 20% (32 cases); index 7% high and 11% (18 cases); dielectric constant κ 4% high and 24% (8 cases, and 2 with no value); Tauc gap 22% low and 29% (27 cases). Over amorphous materials of all sorts, they were 1% high and 2% for 50 bond lengths, and 1% high and 13% for 53 coordination numbers. Between like materials the Tauc gap did no better than predicting no change. There were too few cases to judge dielectric constant κ. No formation energy or thermal conductivity was compared. The check didn't have the cap on the spectrum, or our DFT code's relaxation, spectra and levels, so the errors with those are untested.", "properties": {"density": {"bar": "met", "least_change_taken_as_resolved": "10%"}, "Young's modulus": {"bar": "missed, with an error in a change of 20%, against a bar of 13% and 44% for predicting no change", "least_change_taken_as_resolved": "22%"}, "refractive index": {"bar": "missed, with an error in a change of 11%, against a bar of 3.5% and 22% for predicting no change", "least_change_taken_as_resolved": "13%"}, "mean bond length": {"bar": "missed, with an error in a change of 2.7% among films, against a bar of 2% and 22% for predicting no change", "least_change_taken_as_resolved": "4%"}, "mean coordination number": {"bar": "missed, with an error in a change of 13% (15% among films), against a bar of 10% and 69% for predicting no change", "least_change_taken_as_resolved": "17%"}}, "failed": {"Tauc gap, between like materials": "an error in a change of 29%, against a bar of 9% and 24% for predicting no change"}}, "atoms_in_the_cell": {"Ge": 26, "S": 8, "Te": 66}, "density_g_per_cm3": 5.201, "youngs_modulus_gpa": null, "mean_coordination": 2.58, "mean_bond_length_angstrom": 2.637, "formation_energy_ev_per_atom": 0.034, "refractive_index": 4.385, "tauc_gap_ev": 0.515, "bulk_modulus_gpa": null, "shear_modulus_gpa": null, "hse06_gap_between_levels_at_gamma_ev": 0.471, "failures": ["It gave no response to a field. As VASP had left it, its ε∞ was very uneven or far too large, as a level in the gap can make it, and is left out."], "structure_from_the_learned_potential": {"cubic_cell_side_angstrom": 14.883, "positions_angstrom": {"Ge": [[9.792, 8.541, 4.337], [11.523, 3.895, 10.308], [13.413, 13.033, 2.205], [10.192, 6.455, 12.815], [1.06, 13.114, 8.903], [6.121, 3.894, 1.294], [1.944, 9.112, 14.575], [7.627, 6.979, 6.185], [0.326, 2.118, 9.642], [12.919, 11.033, 9.743], [12.386, 0.069, 14.086], [1.736, 12.553, 3.156], [0.828, 12.975, 11.403], [2.604, 11.199, 8.092], [2.873, 4.184, 3.675], [4.48, 0.999, 2.428], [0.055, 8.334, 12.949], [14.049, 11.784, 5.373], [9.706, 2.935, 13.771], [6.395, 10.238, 8.152], [14.665, 0.464, 4.644], [14.277, 7.296, 1.029], [7.149, 10.902, 0.736], [2.655, 5.686, 0.667], [4.553, 6.823, 8.037], [13.244, 1.001, 10.769]], "S": [[4.655, 8.912, 7.277], [5.874, 5.65, 6.608], [0.992, 13.383, 5.305], [13.466, 8.928, 14.693], [14.509, 11.191, 2.966], [1.515, 4.097, 1.927], [12.737, 2.936, 11.925], [6.513, 1.91, 2.284]], "Te": [[6.479, 1.887, 11.019], [11.225, 2.403, 8.202], [13.8, 11.366, 12.134], [1.457, 11.656, 0.159], [12.137, 3.122, 4.551], [8.583, 4.705, 0.664], [1.189, 9.794, 6.21], [0.267, 5.701, 14.02], [5.195, 6.563, 10.562], [4.437, 12.318, 6.187], [14.378, 3.859, 7.883], [8.075, 7.367, 14.065], [3.216, 10.463, 4.385], [12.129, 12.445, 0.101], [1.87, 0.577, 8.161], [7.388, 9.326, 5.025], [12.998, 5.904, 9.58], [12.626, 2.81, 1.837], [4.393, 3.519, 14.182], [6.177, 14.289, 7.955], [2.215, 5.57, 7.905], [8.515, 10.212, 13.466], [12.439, 6.556, 2.739], [9.221, 7.102, 8.194], [11.689, 9.523, 5.943], [7.706, 13.876, 5.395], [1.782, 9.434, 10.08], [5.07, 14.347, 10.792], [2.91, 12.295, 12.808], [9.422, 5.922, 4.623], [7.972, 3.122, 5.487], [5.593, 12.907, 0.119], [3.192, 1.758, 4.57], [8.289, 2.669, 8.206], [11.586, 5.157, 14.59], [13.374, 13.127, 8.256], [10.378, 10.39, 10.011], [4.948, 13.368, 2.872], [3.25, 1.151, 0.111], [10.84, 14.574, 11.901], [5.677, 8.907, 1.585], [4.472, 8.646, 13.987], [14.285, 8.974, 8.745], [8.98, 12.738, 9.264], [7.518, 8.355, 9.945], [9.925, 12.78, 6.663], [0.134, 0.256, 12.701], [8.81, 13.984, 13.765], [2.362, 5.721, 11.025], [8.821, 11.712, 2.548], [0.275, 0.064, 1.909], [9.163, 4.625, 11.233], [1.81, 6.024, 5.149], [7.209, 1.389, 13.695], [5.326, 2.054, 8.014], [9.954, 1.369, 4.753], [10.524, 1.198, 1.062], [12.205, 13.887, 4.327], [11.784, 7.922, 11.408], [2.011, 3.032, 11.496], [6.787, 12.212, 11.959], [5.029, 5.507, 3.008], [13.452, 7.473, 5.163], [10.462, 9.532, 2.028], [1.647, 8.08, 2.129], [4.729, 11.027, 10.19]]}}, "structure_relaxed_by_dft": {"cubic_cell_side_angstrom": 14.998, "positions_angstrom": {"Ge": [[9.895, 8.655, 4.337], [11.603, 4.044, 10.326], [13.442, 13.14, 2.2], [10.322, 6.589, 12.91], [0.771, 13.448, 9.073], [6.246, 3.795, 1.326], [2.041, 9.101, 14.677], [7.887, 7.033, 6.298], [0.316, 2.242, 9.725], [12.949, 11.176, 9.827], [12.387, 14.819, 13.981], [1.611, 12.675, 3.277], [0.762, 13.163, 11.611], [2.07, 11.585, 7.982], [2.993, 4.103, 3.736], [4.488, 0.894, 2.41], [0.21, 8.199, 13.023], [13.898, 11.912, 5.384], [9.753, 3.051, 13.741], [6.469, 10.283, 8.386], [14.533, 0.421, 4.726], [14.423, 7.353, 1.026], [7.233, 10.981, 0.746], [2.714, 5.679, 0.748], [4.776, 6.849, 8.126], [13.312, 1.164, 10.923]], "S": [[4.761, 8.959, 7.454], [6.094, 5.737, 6.655], [0.757, 13.489, 5.399], [13.688, 8.928, 14.676], [14.536, 11.314, 3.029], [1.592, 4.053, 2.013], [12.774, 3.11, 12.004], [6.523, 1.792, 2.305]], "Te": [[6.375, 1.816, 10.892], [11.309, 2.383, 8.323], [13.973, 11.401, 12.199], [1.484, 11.631, 0.194], [12.199, 3.062, 4.341], [8.717, 4.643, 0.713], [0.944, 9.909, 6.242], [0.295, 5.647, 14.238], [5.442, 6.474, 10.628], [4.122, 12.36, 6.445], [14.434, 3.909, 7.946], [8.268, 7.52, 14.27], [3.078, 10.56, 4.426], [12.264, 12.425, 0.046], [1.796, 0.649, 8.258], [7.574, 9.431, 5.259], [13.248, 5.946, 9.588], [12.917, 2.814, 1.665], [4.491, 3.538, 14.345], [6.128, 14.396, 7.859], [2.446, 5.621, 7.97], [8.551, 10.276, 13.56], [12.522, 6.647, 2.676], [9.532, 7.04, 8.283], [11.874, 9.413, 5.969], [7.531, 13.853, 5.437], [2.007, 9.893, 10.019], [4.899, 14.458, 10.948], [2.896, 12.786, 13.15], [9.498, 6.042, 4.501], [8.08, 3.26, 5.652], [5.72, 12.999, 14.987], [3.175, 1.621, 4.57], [8.484, 2.374, 8.317], [11.666, 5.285, 14.748], [13.249, 13.32, 8.362], [10.404, 10.538, 10.036], [4.915, 13.347, 2.745], [3.405, 1.116, 0.04], [10.964, 14.679, 11.798], [5.82, 8.975, 1.693], [4.588, 8.556, 14.274], [14.495, 9.168, 8.873], [9.118, 12.959, 9.282], [7.75, 8.36, 9.934], [9.988, 13.182, 6.698], [14.889, 0.356, 12.988], [8.976, 14.218, 13.911], [2.672, 5.751, 11.227], [8.896, 11.957, 2.515], [0.157, 0.112, 1.998], [9.23, 4.712, 11.358], [1.961, 5.946, 5.244], [7.352, 1.462, 13.648], [5.322, 2.025, 8.012], [9.863, 1.566, 4.495], [10.854, 1.117, 0.855], [12.096, 13.982, 4.234], [11.847, 8.035, 11.446], [1.923, 3.133, 11.625], [6.696, 12.373, 11.997], [5.155, 5.412, 3.055], [13.542, 7.326, 5.217], [10.595, 9.832, 2.116], [1.665, 8.153, 2.143], [5.071, 10.48, 10.783]]}}, "structure_as_vasp_had_left_it": {"cubic_cell_side_angstrom": 15.006, "positions_angstrom": {"Ge": [[9.898, 8.661, 4.336], [11.608, 4.055, 10.325], [13.447, 13.15, 2.2], [10.319, 6.588, 12.905], [0.777, 13.464, 9.082], [6.248, 3.801, 1.325], [2.048, 9.092, 14.688], [7.891, 7.039, 6.297], [0.305, 2.258, 9.732], [12.955, 11.198, 9.843], [12.393, 14.833, 13.99], [1.615, 12.678, 3.273], [0.776, 13.174, 11.621], [2.077, 11.6, 7.988], [2.986, 4.1, 3.752], [4.487, 0.896, 2.42], [0.215, 8.19, 13.026], [13.899, 11.931, 5.391], [9.744, 3.037, 13.725], [6.462, 10.297, 8.377], [14.558, 0.434, 4.723], [14.431, 7.356, 1.029], [7.238, 10.973, 0.755], [2.718, 5.672, 0.762], [4.784, 6.845, 8.134], [13.306, 1.167, 10.925]], "S": [[4.762, 8.955, 7.445], [6.101, 5.731, 6.66], [0.761, 13.503, 5.401], [13.701, 8.934, 14.679], [14.536, 11.321, 3.034], [1.588, 4.041, 2.024], [12.769, 3.118, 12.011], [6.524, 1.797, 2.315]], "Te": [[6.333, 1.8, 10.88], [11.325, 2.385, 8.322], [13.993, 11.41, 12.216], [1.497, 11.627, 0.202], [12.223, 3.078, 4.333], [8.731, 4.645, 0.703], [0.937, 9.915, 6.262], [0.289, 5.638, 14.254], [5.464, 6.471, 10.636], [4.127, 12.363, 6.435], [14.438, 3.926, 7.941], [8.259, 7.5, 14.274], [3.075, 10.552, 4.427], [12.269, 12.431, 0.045], [1.804, 0.664, 8.275], [7.572, 9.439, 5.258], [13.253, 5.964, 9.59], [12.921, 2.813, 1.651], [4.486, 3.54, 14.353], [6.145, 14.404, 7.829], [2.452, 5.612, 7.988], [8.552, 10.27, 13.569], [12.515, 6.659, 2.67], [9.546, 7.057, 8.277], [11.874, 9.439, 5.969], [7.558, 13.85, 5.411], [2.036, 9.917, 10.037], [4.896, 14.42, 10.929], [2.912, 12.806, 13.171], [9.507, 6.045, 4.502], [8.094, 3.259, 5.669], [5.728, 13.001, 15.003], [3.174, 1.614, 4.589], [8.496, 2.359, 8.336], [11.665, 5.291, 14.755], [13.256, 13.346, 8.373], [10.406, 10.553, 10.051], [4.913, 13.352, 2.756], [3.398, 1.116, 0.048], [10.964, 14.689, 11.806], [5.828, 8.961, 1.709], [4.596, 8.526, 14.294], [14.506, 9.19, 8.889], [9.114, 12.974, 9.28], [7.759, 8.377, 9.931], [10.014, 13.186, 6.698], [14.899, 0.369, 12.995], [8.97, 14.227, 13.926], [2.684, 5.776, 11.234], [8.916, 11.956, 2.509], [0.162, 0.111, 1.987], [9.226, 4.719, 11.343], [1.961, 5.952, 5.257], [7.337, 1.462, 13.649], [5.329, 2.03, 8.002], [9.884, 1.575, 4.505], [10.838, 1.12, 0.849], [12.103, 14.003, 4.237], [11.847, 8.05, 11.454], [1.89, 3.164, 11.648], [6.719, 12.357, 12.018], [5.147, 5.416, 3.057], [13.541, 7.347, 5.216], [10.602, 9.811, 2.102], [1.664, 8.153, 2.155], [5.081, 10.457, 10.802]]}}, "notes_on_the_results": {"why_null": "Values of youngs_modulus_gpa, bulk_modulus_gpa and shear_modulus_gpa that aren't known to be sound are left out."}, "run_times": ["melt and quench on a learned NEP in LAMMPS, and an anneal on PET-MAD-S 1.6, 6 runs (100 atoms): 719 to 1,628 s each on 4 vCPUs (AMD EPYC, Intel Xeon).", "r²SCAN+rVV10 relaxation in our DFT code, 6 runs (100 atoms): 72 to 285 s each on 8 vCPUs (AMD EPYC).", "r²SCAN optical spectrum and HSE06 levels in our DFT code, 6 runs (100 atoms): 106 to 150 s each on 16 vCPUs (AMD EPYC)."]}